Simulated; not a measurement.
{"material": "amorphous HfSiO₄", "defect": "interstitial Ni", "method": "These results are calculated by density functional theory, in the hybrid HSE06 unless a key names another functional. The film is modelled by 6 periodic cells, with no surface, which were chosen from 8 for a low energy, a wide gap and few dangling bonds. First the learned potential PET-MAD-S 1.6 quenched them from the melt at about 70 K/ps, with springs to keep hot anions from pairing. r²SCAN then aged each by keeping whichever of over 100 local disturbances lowered it, and r²SCAN+rVV10 relaxed it to zero stress. Plain r²SCAN then relaxed its atoms once more. Each site is a random hollow of a cell. The film only relaxes about the defect, and isn't melted or annealed with it, so an impurity that was there during growth may be bonded otherwise. The search can move the defect by a bond or more, and to another place at each charge. Our plane-wave PAW DFT code relaxed each charge at fixed volume and spin, first in r²SCAN (500 eV) from distorted starts and from the neighbouring charges' structures, and then in HSE06 (450 eV) from the best of those, at Γ. Spin–orbit coupling and zero-point motion are left out. Charged cells have Kumagai and Oba's correction, and vertical levels that of Gake et al., both in our own code, with the film's dielectric constants from perturbation theory in r²SCAN, at Γ in one to three of its cells.", "known_error": "In our tests, mostly on vacancies, H and main-group guests in oxides and nitrides, a site's thermodynamic level in HSE06 moved by 0.05 eV in VASP at the same structures (root mean square), by 0.2 in a cell four times as large, and by 0.2 with 60% more starts, which moved a mean of six sites by 0.1. Most hardly moved, and a few by 1 eV or more. Those starts moved HSE06's vertical levels by 0.4 eV, and formation energies in both HSE06 and r²SCAN by 0.2, apart from two sites in Si₃N₄. Where we compared them, HSE06's gaps of such cells lay from about 1.5 eV under measured ones (SiO₂ and AlN) to about 1 over (Nb₂O₅), so whether a level near an edge is in a real film's gap isn't settled.", "check_against_measurements": "In HSE06, eleven vertical levels in amorphous oxides were 0.9 eV from measured absorption, photoemission and detrapping energies (root mean square), which misses our bar of 0.6, though an absorption also has the attraction that these leave out. The error in a change was 1.2 eV, against 2.1 for predicting none. HSE06's thermodynamic levels in two silicate glasses failed against redox potentials in melts: under 80% of pairs were in order, and changes were worse than predicting none. A melt compensates each charge and these cells don't, and the errors follow the defect's charge, by about 1 eV for each unit.", "definitions": "A level is the Fermi level at which two relaxed charges are equal in energy, whatever barrier lies between them. A vertical level keeps the atoms of its first charge, and has no attraction between electron and hole. Each method's edges are its own highest filled and lowest empty levels of the same cell with nothing added. They can be tail states, and they and the film's own traps can lie on the miscoordinated atoms that a fast quench leaves. U is the level at which a charge gains an electron less that at which it loses one. It is given only at sites where every carrier is on or beside the defect, and the spin on the Ni changes in both steps with no bond between anions made or broken, so its mean needn't be the difference of the mean levels. A carrier counts as spread if under about half of it lies in a sphere of 15 atoms' volume. So small a cell can't hold a shallow, hydrogen-like state. A state with no unpaired electron is spin-restricted. Each method has its own state of each charge, which is the lowest that it found, except that one with a spread carrier has to be 0.7 eV lower to count, and one with a carrier trapped elsewhere 0.5 eV. Charges that weren't tried can be lower, as the film itself can trap further carriers. A bond is any contact within 0.45 Å of the covalent radii's sum that no third atom bridges at over 80°. Formation energies have the Fermi level at the method's own valence edge, and exchange atoms with fcc Ni. They leave out what the glass itself gained, where undoing the defect shows a gain. If the Ni held all the change, its formal valence would be the charge. An atom's spin or share is that in its Voronoi cell.", "charges_tried": ["+3", "+2", "+1", "0"], "charges_left_out_as_too_large_for_the_cell": ["+4"], "site": "6 of 6", "place_angstrom": [4.42, 10.16, 0.24], "the_host_cells_atoms_by_number_of_bonds_in_r2scan": {"Hf": {"5": 3, "6": 12, "7": 3}, "O": {"2": 36, "3": 36}, "Si": {"4": 18}}, "structure_before_relaxing_made_from_the_r2scan_host": {"lattice_angstrom": [[11.503, -0.005, 0.246], [-0.005, 11.708, -0.087], [0.246, -0.087, 11.244]], "positions_angstrom": {"Hf1": [4.73, 9.12, 5.4], "Hf2": [11.22, 11.03, 1.56], "Hf3": [3.26, 10.63, 8.06], "Hf4": [6.1, 2.56, 10.02], "Hf5": [11.15, 4.14, 5.41], "Hf6": [0.31, 0.24, 9.45], "Hf7": [7.0, 9.18, 3.42], "Hf8": [7.96, 3.81, 1.02], "Hf9": [5.01, 0.48, 4.88], "Hf10": [8.44, 10.36, 5.98], "Hf11": [10.75, 2.57, 1.66], "Hf12": [3.76, 6.9, 3.51], "Hf13": [0.2, 5.58, 2.58], "Hf14": [6.19, 4.19, 4.73], "Hf15": [1.15, 3.53, 7.86], "Hf16": [9.31, 4.44, 9.1], "Hf17": [8.78, 1.14, 3.91], "Hf18": [2.84, 3.65, 4.81], "O19": [5.08, 11.12, 8.54], "O20": [7.39, 2.62, 5.31], "O21": [8.07, 10.08, 10.47], "O22": [9.92, 3.2, 11.4], "O23": [4.56, 1.51, 2.3], "O24": [4.51, 2.45, 4.93], "O25": [8.38, 10.76, 4.04], "O26": [1.13, 10.72, 4.95], "O27": [1.14, 11.14, 7.56], "O28": [5.47, 7.88, 3.83], "O29": [8.85, 7.53, 6.06], "O30": [4.18, 7.17, 1.52], "O31": [2.45, 2.82, 10.64], "O32": [10.13, 10.99, 9.15], "O33": [10.37, 10.15, 6.42], "O34": [10.85, 6.95, 7.58], "O35": [1.98, 6.53, 2.33], "O36": [0.61, 4.25, 0.92], "O37": [5.68, 4.45, 6.58], "O38": [0.27, 2.0, 8.65], "O39": [9.81, 2.66, 5.28], "O40": [4.0, 8.75, 7.37], "O41": [4.64, 1.43, 10.72], "O42": [2.02, 6.72, 7.61], "O43": [6.63, 2.12, 0.71], "O44": [2.31, 2.56, 3.18], "O45": [0.53, 8.11, 9.31], "O46": [8.84, 2.58, 2.45], "O47": [6.76, 9.24, 5.72], "O48": [8.51, 5.93, 8.13], "O49": [2.34, 0.88, 1.07], "O50": [6.34, 3.58, 2.67], "O51": [1.36, 5.11, 4.4], "O52": [9.48, 10.23, 1.32], "O53": [10.56, 0.79, 2.93], "O54": [6.78, 1.02, 3.3], "O55": [6.97, 9.44, 1.51], "O56": [10.72, 6.71, 1.57], "O57": [3.85, 10.98, 6.02], "O58": [3.78, 7.14, 5.62], "O59": [7.65, 5.52, 4.67], "O60": [10.01, 5.72, 10.44], "O61": [7.64, 3.94, 10.27], "O62": [2.98, 5.41, 11.24], "O63": [4.44, 6.16, 8.07], "O64": [8.8, 0.68, 6.1], "O65": [1.87, 8.01, 0.22], "O66": [6.29, 0.24, 6.39], "O67": [1.07, 8.8, 6.71], "O68": [2.98, 0.01, 3.55], "O69": [2.47, 0.39, 9.62], "O70": [3.12, 4.03, 7.05], "O71": [11.27, 0.98, 0.4], "O72": [0.74, 10.19, 10.8], "O73": [3.01, 9.03, 3.99], "O74": [6.84, 1.36, 8.74], "O75": [4.89, 3.74, 9.03], "O76": [7.73, 10.74, 7.99], "O77": [4.26, 5.01, 4.05], "O78": [1.16, 2.95, 5.82], "O79": [8.34, 5.67, 1.42], "O80": [8.46, 7.83, 3.58], "O81": [10.28, 5.95, 4.47], "O82": [1.17, 4.69, 9.47], "O83": [10.96, 4.36, 7.49], "O84": [5.42, 10.47, 3.91], "O85": [8.8, 7.98, 0.19], "O86": [8.98, 8.61, 8.41], "O87": [11.08, 3.72, 3.33], "O88": [8.7, 2.96, 7.78], "O89": [1.09, 10.15, 2.43], "O90": [2.82, 9.36, 9.46], "Si91": [2.98, 1.28, 2.51], "Si92": [8.6, 2.3, 6.36], "Si93": [3.53, 7.18, 7.22], "Si94": [1.56, 8.88, 10.3], "Si95": [0.46, 10.25, 6.33], "Si96": [6.07, 2.03, 2.23], "Si97": [6.41, 0.03, 7.99], "Si98": [2.75, 6.85, 0.89], "Si99": [9.26, 7.24, 7.6], "Si100": [3.07, 1.34, 10.81], "Si101": [0.71, 7.64, 7.78], "Si102": [1.84, 4.31, 10.87], "Si103": [9.43, 6.55, 0.59], "Si104": [4.55, 4.57, 7.71], "Si105": [8.79, 6.67, 4.64], "Si106": [8.82, 10.08, 9.07], "Si107": [8.27, 9.43, 0.6], "Si108": [2.06, 10.32, 3.7], "Ni109": [4.42, 10.16, 0.24]}}, "gap_in_hse06_ev": 5.85, "gap_in_r2scan_ev": 4.68, "levels": [{"charges": "+3/+2", "above_valence_edge_in_hse06_ev": 0.34, "below_conduction_edge_in_hse06_ev": 5.51, "above_valence_edge_in_r2scan_ev": -0.89, "notes_on_hse06": ["Here a carrier lies mainly on the film's atoms beyond the defect's first neighbours at charge +3, in a trap that the film has anyway or that the defect made."]}, {"charges": "+2/+1", "above_valence_edge_in_hse06_ev": 3.1, "below_conduction_edge_in_hse06_ev": 2.75, "above_valence_edge_in_r2scan_ev": 2.38}, {"charges": "+1/0", "above_valence_edge_in_hse06_ev": 4.74, "below_conduction_edge_in_hse06_ev": 1.11, "above_valence_edge_in_r2scan_ev": 3.43}], "vertical_levels": [{"from_charge": "+2", "to_charge": "+1", "above_valence_edge_in_hse06_ev": 4.59, "below_conduction_edge_in_hse06_ev": 1.26}, {"from_charge": "+1", "to_charge": "+2", "above_valence_edge_in_hse06_ev": 1.24, "below_conduction_edge_in_hse06_ev": 4.62}, {"from_charge": "0", "to_charge": "+1", "above_valence_edge_in_hse06_ev": 3.53, "below_conduction_edge_in_hse06_ev": 2.32}], "u_by_charge_in_hse06_ev": {"+1": 1.64}, "states_in_hse06": [{"charge": "+3", "unpaired_electrons": 3, "carriers": "some trapped elsewhere in the film", "lowest_of_the_charges_tried_at_fermi_levels": "below 0.34 eV", "formation_energy_in_r2scan_ev": -2.43, "correction_included_in_hse06_ev": 2.04, "bonds_of_the_added_Ni": "O at 1.94, O at 1.96, O at 1.98, O at 2.08 Å", "atoms_with_most_spin": [{"atom": "Ni109", "spin": 1.79}, {"atom": "O22", "spin": 0.78, "from_the_added_atom_angstrom": 5.7, "bonds": "Hf at 2.15, Hf at 2.24, Hf at 2.36 Å"}, {"atom": "O60", "spin": 0.19, "from_the_added_atom_angstrom": 4.2, "bonds": "Si at 1.63, Hf at 2.18, Hf at 2.21 Å"}], "other_minima": [{"uncorrected_energy_over_this_in_hse06_ev": 0.0, "unpaired_electrons": 1}, {"uncorrected_energy_over_this_in_hse06_ev": 0.99, "unpaired_electrons": 1, "carriers": "on or beside the defect"}], "unpaired_electrons_tried_in_either_method": [1, 3], "starts": {"HSE06": 3, "r²SCAN": 30}, "largest_force_ev_per_angstrom": 0.036, "relaxed_positions_of_atoms_that_moved_over_0.15_angstrom": {"Hf2": [11.04, 10.93, 1.58], "Hf3": [3.12, 10.67, 7.92], "Hf5": [11.22, 4.08, 5.54], "Hf7": [7.21, 9.22, 3.52], "Hf10": [8.41, 10.46, 6.1], "Hf11": [10.79, 2.48, 1.8], "Hf13": [0.22, 5.48, 2.73], "Hf15": [1.21, 3.42, 7.99], "Hf16": [9.7, 4.2, 9.27], "O19": [4.9, 11.31, 8.41], "O21": [7.99, 9.85, 10.52], "O22": [9.98, 2.96, 11.26], "O27": [1.02, 11.36, 7.48], "O28": [5.48, 7.77, 3.56], "O29": [8.63, 6.94, 6.35], "O30": [4.17, 6.95, 1.42], "O31": [2.26, 3.0, 10.24], "O32": [9.98, 10.97, 9.2], "O34": [10.95, 7.15, 7.41], "O38": [-0.01, 2.06, 8.73], "O41": [4.53, 1.67, 10.66], "O47": [6.81, 9.17, 5.59], "O48": [9.07, 5.97, 8.79], "O49": [2.24, 1.27, 0.99], "O52": [9.27, 10.05, 1.48], "O55": [7.0, 8.79, 1.51], "O56": [10.38, 6.54, 1.99], "O57": [3.85, 10.98, 5.85], "O59": [7.65, 5.38, 4.48], "O60": [9.7, 5.04, 11.29], "O62": [2.66, 5.51, 11.06], "O65": [1.96, 8.16, 0.26], "O66": [6.33, 0.08, 6.26], "O67": [1.2, 9.04, 6.87], "O68": [2.95, -0.02, 3.37], "O69": [2.32, 0.52, 9.59], "O71": [11.11, 0.9, 0.45], "O72": [0.6, 10.15, 10.81], "O74": [6.77, 1.44, 8.51], "O75": [5.03, 3.93, 9.08], "O76": [7.57, 10.71, 8.07], "O78": [1.25, 2.9, 5.98], "O79": [7.69, 5.94, 1.51], "O80": [8.56, 7.81, 3.89], "O81": [10.31, 5.81, 4.63], "O82": [0.56, 4.68, 9.56], "O84": [5.5, 10.42, 3.79], "O85": [9.02, 7.81, 0.11], "O87": [11.2, 3.61, 3.44], "O88": [8.78, 3.08, 7.85], "O90": [2.71, 9.51, 9.4], "Si99": [9.36, 7.15, 7.76], "Si100": [2.96, 1.54, 10.68], "Si102": [1.54, 4.38, 10.81], "Si103": [9.18, 6.45, 0.95], "Si105": [8.79, 6.49, 4.8], "Si107": [8.28, 9.17, 0.58], "Ni109": [6.08, 7.07, 1.7]}}, {"charge": "+2", "unpaired_electrons": 2, "carriers": "on or beside the defect", "lowest_of_the_charges_tried_at_fermi_levels": "above 0.34 eV and below 3.10 eV", "formation_energy_in_r2scan_ev": -3.32, "correction_included_in_hse06_ev": 1.0, "bonds_of_the_added_Ni": "O at 1.95, O at 1.95, O at 1.98, O at 2.08 Å", "atoms_with_most_spin": [{"atom": "Ni109", "spin": 1.79}], "other_minima": [{"uncorrected_energy_over_this_in_hse06_ev": 0.26, "unpaired_electrons": 2}], "unpaired_electrons_tried_in_either_method": [0, 2], "starts": {"HSE06": 3, "r²SCAN": 19}, "largest_force_ev_per_angstrom": 0.015, "relaxed_positions_of_atoms_that_moved_over_0.15_angstrom": {"Hf2": [11.04, 10.93, 1.58], "Hf3": [3.12, 10.67, 7.92], "Hf7": [7.21, 9.25, 3.52], "Hf9": [5.05, 0.47, 4.74], "Hf10": [8.41, 10.47, 6.08], "Hf15": [1.2, 3.42, 7.95], "Hf16": [9.71, 4.16, 9.37], "Hf17": [8.75, 1.28, 3.98], "O19": [4.91, 11.28, 8.41], "O21": [7.96, 9.92, 10.52], "O22": [9.85, 2.85, 11.32], "O27": [1.02, 11.35, 7.48], "O28": [5.47, 7.78, 3.56], "O29": [8.63, 7.0, 6.35], "O30": [4.18, 6.94, 1.42], "O31": [2.28, 2.97, 10.25], "O32": [9.99, 10.96, 9.2], "O34": [10.94, 7.14, 7.4], "O38": [0.0, 2.05, 8.72], "O41": [4.55, 1.65, 10.63], "O45": [0.6, 7.98, 9.34], "O46": [8.83, 2.72, 2.49], "O47": [6.8, 9.19, 5.59], "O48": [9.08, 5.91, 8.75], "O49": [2.29, 1.23, 0.98], "O52": [9.22, 10.13, 1.5], "O55": [6.96, 8.83, 1.51], "O56": [10.39, 6.6, 1.98], "O57": [3.86, 10.98, 5.85], "O59": [7.65, 5.42, 4.51], "O60": [9.7, 5.18, 11.24], "O62": [2.68, 5.49, 11.05], "O64": [8.83, 0.73, 6.26], "O65": [1.98, 8.14, 0.24], "O66": [6.33, 0.09, 6.28], "O67": [1.2, 9.03, 6.87], "O68": [2.94, -0.01, 3.38], "O69": [2.34, 0.5, 9.57], "O72": [0.57, 10.1, 10.81], "O74": [6.78, 1.41, 8.54], "O75": [5.02, 3.91, 9.07], "O76": [7.58, 10.68, 8.06], "O78": [1.25, 2.89, 5.93], "O79": [7.71, 5.99, 1.52], "O80": [8.56, 7.84, 3.89], "O81": [10.3, 5.83, 4.63], "O82": [0.58, 4.65, 9.54], "O84": [5.49, 10.43, 3.78], "O85": [9.0, 7.91, 0.12], "O88": [8.81, 3.04, 7.89], "O90": [2.7, 9.49, 9.39], "Si99": [9.36, 7.13, 7.77], "Si100": [2.99, 1.52, 10.67], "Si102": [1.55, 4.36, 10.79], "Si103": [9.18, 6.53, 0.92], "Si105": [8.79, 6.52, 4.81], "Si107": [8.24, 9.24, 0.58], "Ni109": [6.1, 7.07, 1.71]}}, {"charge": "+1", "unpaired_electrons": 1, "carriers": "on or beside the defect", "lowest_of_the_charges_tried_at_fermi_levels": "above 3.10 eV and below 4.74 eV", "formation_energy_in_r2scan_ev": -0.94, "correction_included_in_hse06_ev": 0.35, "bonds_of_the_added_Ni": "O at 1.86, O at 1.89, O at 2.19 Å", "atoms_with_most_spin": [{"atom": "Ni109", "spin": 0.95}], "unpaired_electrons_tried_in_either_method": [1, 3], "starts": {"HSE06": 2, "r²SCAN": 22}, "largest_force_ev_per_angstrom": 0.024, "relaxed_positions_of_atoms_that_moved_over_0.15_angstrom": {"O28": [5.41, 7.91, 3.66], "Ni109": [5.55, 8.3, 1.51]}}, {"charge": "0", "unpaired_electrons": 0, "carriers": "on or beside the defect", "lowest_of_the_charges_tried_at_fermi_levels": "above 4.74 eV", "formation_energy_in_r2scan_ev": 2.49, "bonds_of_the_added_Ni": "O at 1.86, O at 1.87 Å", "other_minima": [{"uncorrected_energy_over_this_in_hse06_ev": 0.16, "unpaired_electrons": 0}], "unpaired_electrons_tried_in_either_method": [0, 2], "starts": {"HSE06": 2, "r²SCAN": 20}, "largest_force_ev_per_angstrom": 0.015, "relaxed_positions_of_atoms_that_moved_over_0.15_angstrom": {"Hf7": [6.85, 9.1, 3.34], "Hf10": [8.5, 10.27, 5.86], "O23": [4.5, 1.66, 2.23], "O28": [5.41, 7.76, 4.02], "O31": [2.57, 2.81, 10.77], "O55": [7.01, 9.64, 1.41], "O58": [3.63, 7.12, 5.68], "O66": [6.22, 0.39, 6.47], "O74": [6.95, 1.25, 8.87], "Ni109": [5.58, 8.46, 1.29]}}]}